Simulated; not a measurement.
{"formula": "Co2GeP", "space_group": "P2_1/c", "property": "relaxed structure and formation energy", "method": {"name": "r²SCAN", "program": "dft", "known_error": "On compounds other than oxides and halides in our tests, it missed measured formation enthalpies by 0.06 eV per atom and volumes by 1.6% on average. Its competing phases and elements may have used any of our builds. Put on one zero, their energies agreed within 0.13 meV per atom in nine of ten, but about one magnetic run in fifty ended in another state."}, "notes": ["A learned potential took the relaxation's first steps, and DFT finished it. No distortion of lower symmetry was looked for, except any that an order of spins or orbitals brings, so the crystal may be unstable against one.", "The hull is built from a list of measured and predicted phases of these elements, in the same method. Most of those were relaxed by a learned potential and then loosely by DFT, which in a few left the potential's cell as it was.", "In our tests the cohesive energies of 22 transition metals missed by 0.4 eV per atom on average, and a compound carries its elements' errors in proportion.", "The states at the Fermi level are averaged over about 0.1 eV.", "A label such as Co1 counts that element's sites, in the structure's order.", "Our list of phases has no other structure of this formula, so none was compared.", "r²SCAN puts the magnetic metals Cr, Fe and Co too low in energy beside many of their compounds, so one that has been made can seem unstable, most of all where that element is among its competing phases. In our tests, the formation energies of CoSb, Co₂P, Zr₂Co, HfCo₂, FeGe, FeSi and Cr₃Si lay about 0.1 to 0.2 eV per atom above measured ones, but those of Pt's alloys with Cr or Fe (CrPt₃, FePt, FePt₃ and Fe₃Pt) lay about as far below."], "values": {"formation_energy_eV_per_atom": -0.375, "energy_above_hull_meV_per_atom": 0, "cohesive_energy_eV_per_atom": 4.55, "band_gap_eV": 0.0, "states_at_fermi_level_per_eV_per_atom": 0.17, "unenhanced_sommerfeld_coefficient_mJ_per_K2_per_mol_of_atoms": 0.4, "density_g_per_cm3": 7.7, "volume_Å3_per_atom": 11.94, "magnetic_order": "none", "dimensions_of_bonding": 3, "is_polar": false, "nearest_neighbours_Å": {"Co–P": 2.17, "Co–Ge": 2.31}, "neighbours": {"Co1": "4 P at 2.21 to 2.29 Å, 2 Ge at 2.41 and 2.47 Å and 5 Co at 2.59 to 2.90 Å", "Co2": "2 P at 2.17 and 2.26 Å, 4 Ge at 2.31 to 2.47 Å and 4 Co (2 at 2.59, 1 at 2.82 and 1 at 2.90 Å)", "Ge": "6 Co at 2.31 to 2.47 Å, 1 P at 2.75 Å and 1 Ge at 2.78 Å [2 more P at 3.22 to 3.25 Å]", "P": "6 Co at 2.17 to 2.29 Å and 1 Ge at 2.75 Å"}, "lowest_mixture_of_other_formulas": [{"formula": "Co2P", "space_group": "Fm-3m", "share_of_atoms": 0.75, "formation_energy_eV_per_atom": -0.455, "structure_is_by_analogy": true}, {"formula": "Ge", "share_of_atoms": 0.25}], "energy_above_that_mixture_meV_per_atom": -33}, "structure": {"cell": {"a": 6.582, "b": 5.726, "c": 5.067, "beta": 90.08}, "sites": [["Co", "4e", 0.0992, 0.2024, 0.497], ["Co", "4e", 0.3415, 0.7036, 0.0005], ["Ge", "4e", 0.3812, 0.0958, 0.1992], ["P", "4e", 0.1253, 0.5647, 0.3097]], "relaxed_in": "r²SCAN", "before_relaxation": {"source": "a calculated one from the Alexandria database", "space_group": "P2_1/c", "cell": {"a": 6.606, "b": 5.781, "c": 5.131, "beta": 90.1}, "sites": [["Co", "4e", 0.0966, 0.2016, 0.4958], ["Co", "4e", 0.3382, 0.7028, 0.0013], ["Ge", "4e", 0.3818, 0.098, 0.2019], ["P", "4e", 0.1249, 0.5629, 0.309]]}}, "notes_on_the_results": {"notes": ["Through its 4 P, Co1 shares edges with 5 Co, and corners with 10 Co (Co–P–Co 78 to 142°). Through its 2 P, Co2 shares an edge with 1 Co, and corners with 8 Co (Co–P–Co 71 to 142°). That count leaves out Ge.", "The formation energy is relative to ferromagnetic fcc Co (lower in r²SCAN than its usual form), diamond Ge and black P (measured enthalpies usually start from red P or else from white P, which lies higher).", "The Co₂P in the mixture lies 50 meV per atom below a measured form, which is in space group Pnma (COD 9009202).", "The relaxed crystal is itself among the listed phases, one from Alexandria.", "No lower state came from starting with parallel or opposed spins.", "It has no gap, as the valence and conduction bands overlap, by at least 0.37 eV."]}, "run_times": {"relaxation_and_ground_state": ["The learned potential PET-OMat, first guess at the structure, which DFT may not use (16 atoms): 11 s on 4 vCPUs (AMD EPYC).", "r²SCAN single point (16 atoms, 48 k-points, spin-polarised): 26 s on 4 vCPUs (AMD EPYC).", "r²SCAN single point, 9 runs (16 atoms): from 10 s (240 k-points, light settings) to 33 s (240 k-points, spin-polarised, light settings) on 16 vCPUs (AMD EPYC), summing to 3.1 min.", "r²SCAN relaxation (16 atoms, 200 k-points, 7 steps): 21 s on 16 vCPUs (AMD EPYC).", "r²SCAN single point with band energies, 4 runs (16 atoms, 240 k-points): from 6 s (bands at 35 k-points) to 55 s (bands at 1,057 k-points) on 16 vCPUs (AMD EPYC), summing to 94 s.", "Together these used 83 vCPU-minutes."]}}